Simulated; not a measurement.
{"formula": "RbNaWSe4", "space_group": "P2_1/m", "property": "orbital make-up of the electronic states", "method": {"name": "r²SCAN+rVV10, with Löwdin's projections of the states", "program": "our DFT code", "known_error": "In our tests on 61 crystals, our DFT code and VASP agreed within 0.05 eV on a centre and 1 point on a share nine times in ten, but another choice of orbitals often changes a share by 10 to 60% of itself, and typically moves a centre by 0.1 eV, or by 0.3 for an early metal's d and 0.7 for a metal's p."}, "notes": ["Our DFT code projects the states on free atoms' orbitals, made orthogonal by Löwdin's method, and our own script averages over energy, so counts and shares are approximate.", "A shell's centre is the mean energy of the middle 80% of its filled states, over all its element's atoms, and its marks are the means around their 10% and 90% points. Its count includes its share of the bonds, so a formally empty shell has one too.", "Energies are from the valence-band top, and states are counted down to −17 eV. A shell may have gaps between its marks, so its centre is a mean and needn't be a level. Weight in a distant band can pull a mark far out, and the centre too.", "The shares of the highest filled and the lowest empty state are means over any states that are degenerate with them. Those within 0.3 eV can differ, since a flatter band nearby can outweigh that state.", "The rest of the states lies in shells that aren't named, such as most elements' outer s, or in no orbital, as between the atoms. Most metals' empty p shells aren't projected on, so their neighbours' counts and shares take in part of that weight.", "These states are calculated without spin–orbit coupling, which would split Rb 4p, Se 4p and W 5d.", "The remaining notes are on the crystal's structure and ground state.", "The gap in r²SCAN+rVV10 is typically 20 to 30% too narrow, by our tests."], "values": {"filled_shells": {"Rb 4p": {"electrons_per_atom": 6.0, "centre_eV": -10.42, "lower_mark_eV": -10.5, "upper_mark_eV": -10.4}, "W 5d": {"electrons_per_atom": 4.7, "centre_eV": null, "lower_mark_eV": null, "upper_mark_eV": -2.2}, "Se 4p": {"electrons_per_atom": 4.6, "centre_eV": -1.91, "lower_mark_eV": -3.4, "upper_mark_eV": -0.4}}, "shares_within_0.3_eV_of_the_valence_band_top_percent": {"Se 4p": 98, "W 5d": 1, "the rest": 1}, "shares_within_0.3_eV_of_the_conduction_band_bottom_percent": {"W 5d": 59, "Se 4p": 30, "the rest": 10}, "shares_of_the_highest_filled_state_percent": {"Se 4p": 99, "the rest": 1}, "shares_of_the_lowest_empty_state_percent": {"W 5d": 62, "Se 4p": 26, "the rest": 11}}, "structure": {"cell": {"a": 6.713, "b": 7.201, "c": 9.344, "beta": 108.78}, "sites": [["Rb", "2e", 0.2261, 0.25, 0.4256], ["Na", "2e", 0.2716, 0.25, 0.9538], ["W", "2e", 0.6982, 0.25, 0.8128], ["Se", "2e", 0.9011, 0.25, 0.0639], ["Se", "2e", 0.8997, 0.25, 0.6513], ["Se", "4f", 0.4775, 0.507, 0.7662]], "relaxed_in": "r²SCAN+rVV10", "starting_structure": "a calculated one from the Alexandria database"}, "ground_state": {"method": "r²SCAN+rVV10", "program": "our DFT code", "energy_above_hull_meV_per_atom": 27, "magnetic_order": "none"}, "notes_on_the_results": {"notes": ["Part of W 5d lies far down, among the s bands, which pull its lower mark down to −7.0 eV, and can pull its centre too, which comes out at −2.91 eV, so neither is given as a value.", "The highest energy at which Rb 4p holds most of the states is −10.35 eV, and the next band begins 6.35 eV above that."]}, "run_times": {"this_property": ["Our DFT code, r²SCAN+rVV10 single point with density of states (14 atoms, 48 k-points, 504-point k-mesh for the density of states): 59 s on 16 vCPUs (Intel Xeon)."]}}